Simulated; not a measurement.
{"formula": "LaPd2Al9", "space_group": "I4_1/amd", "property": "optical response and colour of a metal", "method": {"name": "r²SCAN", "program": "dft", "known_error": "In our tests on 21 metals, its reflectance near 633 nm missed the measured one by 4 percentage points in the median, but by 19 to 28 in copper, TiN and AuAl₂, and in an earlier test by 38 in VN."}, "notes": ["The spectrum is that of independent particles, without local fields or spin–orbit coupling. The free electrons' damping isn't calculated, but taken as 0.1 eV. The transitions between bands are smeared by 0.1 eV, and their lifetimes, which would smooth peaks and dips, are left out.", "A reflectance is a flat surface's at normal incidence, and the colour is that of its mirror reflection in daylight. They and ε are means over polarisations. The film is free-standing and has that mean ε, and the sunlight is AM1.5G. The sphere is far smaller than the wavelength, and a value for a range is a mean over photon energy.", "r²SCAN misplaces the f levels of La, so the transitions from or to them are unreliable.", "The lowest plasmon is taken as the first energy at which ε₁ rises through zero with an ε₂ under 2, or under 5 if that zero is sharp. The strongest peak of energy loss can lie far higher. Over 8 eV ε₁ often grazes zero, so the plasmon can be many eV wide, and another zero could have counted. Its energy hasn't been tested against measurement."], "values": {"unscreened_plasma_energy_of_free_electrons_eV": 3.73, "least_unscreened_plasma_energy_over_polarisations_eV": 3.09, "polarisation_of_plasmon_and_onset": "along c", "lowest_plasmon_eV": 15.27, "interband_onset_eV": null, "reflectance_percent": {"450 nm": 63, "550 nm": 64, "633 nm": 67, "650 nm": 68}, "permittivity_at_633_nm": {"ε1": -11, "ε2": 25}, "interband_ε2": {"0.5 eV": 147, "0.75 eV": 87, "1 eV": 64, "1.25 eV": 45, "1.5 eV": 35, "2 eV": 24, "3 eV": 17, "5 eV": 6.8}, "plasmonic_quality_−ε1/ε2_at_633_nm": 0.44, "colour_CIELAB": {"L*": 84, "a*": 2, "b*": 1, "C*": 2}, "sunlight_absorbed_by_an_opaque_piece_percent": 30, "daylight_through_a_10_nm_film_percent": 17, "width_of_hyperbolic_range_eV": 0.0, "absorption_of_a_small_sphere_in_water_um2_per_um3": {"400 to 700 nm": 12, "700 to 1350 nm": 3.1}, "mean_interband_ε2_from_800_to_2500_nm": 69}, "structure": {"origin_choice": 2, "cell": {"a": 10.726, "c": 7.164}, "sites": [["La", "4a", 0, 0.75, 0.125], ["Pd", "8d", 0, 0, 0.5], ["Al", "4b", 0, 0.25, 0.375], ["Al", "32i", 0.1228, 0.0475, 0.1839]], "relaxed_in": "r²SCAN", "starting_structure": "a calculated one from the Alexandria database"}, "ground_state": {"method": "r²SCAN", "program": "dft", "energy_above_hull_meV_per_atom": 41, "magnetic_order": "none"}, "notes_on_the_results": {"notes": ["The free electrons' plasma energy is 3.73 eV (3.1 across c and 4.8 along c). The plasmon is given for light polarised along c, where the crystal conducts best. With the transitions between bands, the lowest plasmon lies at 15.27 eV, where that polarisation's ε₁ rises through zero and ε₂, with the free electrons' part, is 0.43.", "For light polarised along c, the ε₂ of the transitions between bands is already over 1 at 0.3 eV, the lowest energy that is looked at, so no onset is given. A clear window, in which it stays under 1 just above the plasmon, is looked for only where the plasmon lies under 5 eV.", "At 633 nm, depending on the polarisation, it reflects 65% across c and 72% along c, a contrast of 7 points.", "The absorption of a small sphere of it in water has no strong, clear peak between 0.5 and 5 eV, but rises to 77 μm² per μm³ by 5 eV. The sphere's plasmon needs ε₁ near −3.5 and a small ε₂."]}, "run_times": {"this_property": ["r²SCAN single point with independent-particle optics (24 atoms, 160 k-points, 80-point k-mesh for the optics, 242 bands, k·p interpolation between the k-points): 53 s on 16 vCPUs (AMD EPYC)."]}}